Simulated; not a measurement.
{"formula": "Fe3NiAl4", "space_group": "P4/mmm", "property": "surface energy and work function", "of": {"face": "(0 0 1)", "terminations": ["Fe, with Al at 1.82 Å, Fe at 3.64 Å, Al at 5.46 Å and Ni at 7.06 Å beneath it as cut", "Al, with Fe at 1.82 Å, Al at 3.64 Å and Ni at 5.24 Å beneath it as cut"]}, "method": {"name": "r²SCAN on a slab", "program": "dft", "known_error": "In our r²SCAN tests on four faces of Fe and Ni, work functions were 0.25 to 1.0 eV too low, and Fe's mean surface energy matched measurement; other magnets' are untested."}, "notes": ["The slab was started in the crystal's magnetic order, and no other was tried at the face.", "The surface stress is rough: in our test on one face of a metal, it went from 0.8 to 1.9 N/m with the mesh and the thickness.", "The moments are sizes, for each element's outermost atoms, however deep those lie. Each is within a sphere whose radius is about 0.4 of its atom's shortest bond, so a change in that bond at the face changes the value by that alone.", "The cut breaks 56.2 Fe–Al (2.62 Å) bonds per nm², for the two new faces together.", "The slab's two sides differ, so its energy and stress are their means, and any pair of numbers is in the order of the terminations.", "The slab is bare and stoichiometric. A learned potential (PET-OMat) chose its cut and starting positions, from which r²SCAN relaxed it, with its middle held. A reconstruction may have been missed, and no other thickness was tried.", "The remaining notes are on the crystal's structure and ground state.", "r²SCAN puts the magnetic metals Cr, Fe and Co too low in energy beside many of their compounds, so one that has been made can seem unstable, most of all where that element is among its competing phases.", "r²SCAN can give a metal moments that are too large, or that the real one lacks, and can choose the wrong order."], "caution": "The crystal's structure or ground state is in some doubt; see the notes after the results.", "structure": {"cell": {"a": 2.669, "c": 14.122}, "sites": [["Fe", "1a", 0, 0, 0], ["Fe", "2g", 0, 0, 0.2581], ["Ni", "1b", 0, 0, 0.5], ["Al", "2h", 0.5, 0.5, 0.1291], ["Al", "2h", 0.5, 0.5, 0.387]], "relaxed_in": "r²SCAN", "starting_structure": "a calculated one from the Alexandria database", "slab": {"atoms": 8, "thickness_A": 14.1, "surface_cell": {"a": 2.67, "b": 2.67, "gamma": 90.0}}}, "values": {"mean_surface_energy_J_per_m2": 2.47, "work_function_eV": [4.43, 4.46], "mean_tensile_surface_stress_averaged_over_directions_N_per_m": 0.3, "outer_atoms_move_out_from_slab_middle_A": [{"Fe": -0.07}, {"Al": -0.02}], "moment_within_spheres_of_topmost_atoms_μB": [{"Fe": 2.98}, {"Fe": 2.6}], "their_moment_within_spheres_in_the_crystal_μB": [{"Fe": 2.5}, {"Fe": 2.5}]}, "ground_state": {"method": "r²SCAN", "program": "dft", "energy_above_hull_meV_per_atom": 28, "magnetic_order": "ferrimagnetic"}, "notes_on_the_results": {"notes": ["Another cut of this face gives 2.65 J/m², as the mean of its two sides.", "The remaining notes are on the crystal's structure and ground state.", "The crystal's relaxation moved far from the starting structure.", "Against the structure on which the magnetic orders were first compared, the lowest one's relaxation strains the crystal by up to 8.6%."]}, "run_times": {"this_property": ["The learned potential PET-OMat, first guess at the structure, which DFT may not use (8 atoms): 8 s on 4 vCPUs (AMD EPYC).", "The learned potential PET-OMat, screening and relaxations of candidate slabs, 4 runs (at most 96 atoms): from 26 s (1 face) to 3.2 min (15 faces) on 16 vCPUs (AMD EPYC), summing to 5.2 min.", "r²SCAN relaxation in a fixed cell, 5 runs (spin-polarised, cell with vacuum): from 9 s (8 atoms, 196 k-points, 5 steps) to 5.4 min (48 atoms, 42 k-points, 6 steps) on 16 vCPUs, summing to 11 min.", "r²SCAN single point, 6 runs (spin-polarised): from 13 s (8 atoms, 2,100 k-points) to 2.9 min (32 atoms, 84 k-points, cell with vacuum) on 16 vCPUs, summing to 7.2 min.", "r²SCAN single point, 2 runs (8 atoms, 441 k-points, spin-polarised, cell with vacuum): 54 to 59 s each on 4 vCPUs (Intel Xeon).", "Together these used 6.3 vCPU-hours.", "These runs were for 5 cuts of its faces together."]}}